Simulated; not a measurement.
{"formula": "C14H19BrO4", "space_group": "P2_1", "property": "relaxed structure and formation energy", "method": {"name": "r²SCAN+rVV10", "program": "dft", "known_error": "On molecular and organic crystals with hydrogen in our tests, none with a Hubbard U, it put 14 formation energies 0.1 eV per atom below their measured enthalpies, and made volumes 5% too small, on average. Its competing phases and elements may have used any of our builds. Put on one zero, their energies agreed within 0.13 meV per atom in nine of ten, but about one magnetic run in fifty ended in another state."}, "notes": ["The hull is built from a list of measured and predicted phases of these elements, in the same method. Most of those were relaxed by a learned potential and then loosely by DFT, which in a few left the potential's cell as it was.", "The formation energy leaves out zero-point energy, which matters with so much hydrogen.", "The cohesive energy is relative to free atoms, and not to free molecules.", "An organic compound can lie far above the hull and still keep, since its bonds change only over high barriers.", "The groups are judged by their atoms' distances, and leave out bonds to metals.", "A label such as C1 counts that element's sites, in the structure's order.", "The formation energy is relative to graphite, H₂ molecules, O₂ molecules and solid Br₂.", "Our list of phases has no other structure of this formula, so none was compared.", "In a crystal of molecules, the gap in r²SCAN+rVV10 was typically 35 to 45% narrower than by G₀W₀ in our tests."], "structure": {"cell": {"a": 7.085, "b": 8.565, "c": 11.042, "beta": 105.15}, "sites": [["C", "2a", 0.0275, 0, 0.0489], ["C", "2a", 0.0479, 0.7268, 0.5413], ["C", "2a", 0.1137, 0.9895, 0.1891], ["C", "2a", 0.1678, 0.1964, 0.514], ["C", "2a", 0.1856, 0.0061, 0.9779], ["C", "2a", 0.2153, 0.1606, 0.6526], ["C", "2a", 0.2609, 0.117, 0.2383], ["C", "2a", 0.316, 0.3623, 0.2798], ["C", "2a", 0.3287, 0.137, 0.0229], ["C", "2a", 0.3595, 0.1149, 0.381], ["C", "2a", 0.3949, 0.2907, 0.4101], ["C", "2a", 0.3999, 0.5528, 0.8078], ["C", "2a", 0.4153, 0.1546, 0.1646], ["C", "2a", 0.4605, 0.3283, 0.2015], ["H", "2a", 0.0028, 0.9914, 0.2411], ["H", "2a", 0.0598, 0.6074, 0.9691], ["H", "2a", 0.0723, 0.4029, 0.9844], ["H", "2a", 0.0751, 0.7488, 0.6416], ["H", "2a", 0.0935, 0.8278, 0.4958], ["H", "2a", 0.1314, 0.6251, 0.5254], ["H", "2a", 0.1228, 0.0192, 0.8773], ["H", "2a", 0.1341, 0.0572, 0.6676], ["H", "2a", 0.1732, 0.2574, 0.7039], ["H", "2a", 0.2696, 0.8967, 0.9934], ["H", "2a", 0.2648, 0.482, 0.2805], ["H", "2a", 0.2994, 0.6036, 0.857], ["H", "2a", 0.327, 0.5508, 0.708], ["H", "2a", 0.3714, 0.1401, 0.69], ["H", "2a", 0.3881, 0.8452, 0.7449], ["H", "2a", 0.4341, 0.4022, 0.1182], ["H", "2a", 0.4306, 0.4329, 0.8398], ["H", "2a", 0.4897, 0.0417, 0.4059], ["H", "2a", 0.4529, 0.8225, 0.5467], ["O", "2a", 0.1524, 0.2625, 0.2238], ["O", "2a", 0.2302, 0.0668, 0.4516], ["O", "2a", 0.2799, 0.328, 0.4933], ["O", "2a", 0.3856, 0.2196, 0.9503], ["Br", "2a", 0.2403, 0.7835, 0.2334]], "relaxed_in": "r²SCAN+rVV10", "before_relaxation": {"source": "a measured one from the Crystallography Open Database", "space_group": "P2_1", "cell": {"a": 7.246, "b": 8.683, "c": 11.231, "beta": 104.73}, "sites": [["C", "2a", 0.0322, 0, 0.0472], ["C", "2a", 0.045, 0.7219, 0.5347], ["C", "2a", 0.1149, 0.9899, 0.1855], ["C", "2a", 0.1662, 0.1943, 0.5083], ["C", "2a", 0.1897, 0.0063, 0.9784], ["C", "2a", 0.229, 0.1575, 0.6441], ["C", "2a", 0.2582, 0.1159, 0.234], ["C", "2a", 0.3116, 0.3583, 0.2752], ["C", "2a", 0.3262, 0.1378, 0.023], ["C", "2a", 0.3501, 0.1147, 0.3744], ["C", "2a", 0.384, 0.2891, 0.4029], ["C", "2a", 0.408, 0.5525, 0.8087], ["C", "2a", 0.4118, 0.1535, 0.1628], ["C", "2a", 0.4548, 0.3245, 0.1993], ["H", "2a", 0.02, 0.9909, 0.229], ["H", "2a", 0.041, 0.5929, 0.968], ["H", "2a", 0.049, 0.4109, 0.98], ["H", "2a", 0.075, 0.7509, 0.628], ["H", "2a", 0.077, 0.8079, 0.492], ["H", "2a", 0.109, 0.6289, 0.514], ["H", "2a", 0.141, 0.0249, 0.894], ["H", "2a", 0.157, 0.0619, 0.668], ["H", "2a", 0.198, 0.2429, 0.689], ["H", "2a", 0.27, 0.9109, 0.99], ["H", "2a", 0.273, 0.4619, 0.2752], ["H", "2a", 0.328, 0.5949, 0.852], ["H", "2a", 0.345, 0.5549, 0.718], ["H", "2a", 0.349, 0.1479, 0.665], ["H", "2a", 0.415, 0.8419, 0.753], ["H", "2a", 0.431, 0.3829, 0.13], ["H", "2a", 0.436, 0.4549, 0.834], ["H", "2a", 0.466, 0.0469, 0.396], ["H", "2a", 0.486, 0.8149, 0.559], ["O", "2a", 0.1522, 0.2596, 0.2192], ["O", "2a", 0.2184, 0.0684, 0.4412], ["O", "2a", 0.2676, 0.326, 0.4828], ["O", "2a", 0.3758, 0.2237, 0.9527], ["Br", "2a", 0.2361, 0.7875, 0.2286]]}}, "values": {"formation_energy_eV_per_atom": -0.268, "energy_above_hull_meV_per_atom": 185, "cohesive_energy_eV_per_atom": 4.61, "band_gap_eV": 3.87, "gap_is_direct": false, "least_direct_gap_eV": 3.88, "density_g_per_cm3": 1.7, "volume_Å3_per_atom": 8.51, "magnetic_order": "none", "covalent_groups_of_non_metals_per_formula_unit": {"C14H19BrO4": 1}, "dimensions_of_bonding": 0, "is_polar": true, "nearest_neighbours_Å": {"C–H": 1.09, "C–O": 1.21, "C–C": 1.51, "C–Br": 1.98}, "neighbours": {"C1, C5 and C14": "2 H at 1.09 to 1.10 Å (107 to 108° apart) and 2 C at 1.51 to 1.55 Å (C–C–C 102 to 112°)", "C2, C6 and C12": "3 H at 1.09 Å and 1 C at 1.51 to 1.54 Å", "C3": "1 H at 1.09 Å, 2 C at 1.51 Å (C–C–C 112°) and 1 Br at 1.98 Å", "C4": "2 O at 1.43 and 1.44 Å and 2 C at 1.51 Å", "C7": "1 O at 1.45 Å and 3 C (1 at 1.51, 1 at 1.55 and 1 at 1.56 Å)", "C8, C10 and C11": "1 H at 1.09 Å, 1 O at 1.41 to 1.44 Å and 2 C at 1.53 to 1.55 Å", "C9": "1 O at 1.21 Å and 2 C at 1.51 and 1.53 Å", "C13": "4 C at 1.53 to 1.56 Å", "H1, H2, H3, H4, H5, H6, H7, H8, H9, H10, H11, H12, H13, H14, H15, H16, H17, H18 and H19": "1 C at 1.09 to 1.10 Å", "O1, O2 and O3": "2 C at 1.41 to 1.45 Å (97 to 111° apart)", "O4": "1 C at 1.21 Å", "Br": "1 C at 1.98 Å"}, "lowest_mixture_of_other_formulas": [{"formula": "(H3O)Br·3H2O", "space_group": "P2_1", "share_of_atoms": 0.368, "formation_energy_eV_per_atom": -0.999, "structure_is_from": "the Materials Project"}, {"formula": "CH4", "space_group": "I-43m", "share_of_atoms": 0.329, "formation_energy_eV_per_atom": -0.258, "structure_is_from": "the Materials Project"}, {"formula": "C", "share_of_atoms": 0.303}], "energy_above_that_mixture_meV_per_atom": 185}, "measured": ["Measured at 153 K: a = 7.246 Å, b = 8.683 Å, c = 11.231 Å and β = 104.73° (Gao et al., JOURNAL OF THE AMERICAN CHEMICAL SOCIETY, 2009; COD 4101589). The relaxed volume is 5.4% smaller. In the measured cell, the relaxed fractional coordinates put every atom but H within 0.16 Å of its measured place, and every H within 0.30 Å. A measured place of H is often rough, above all where it was found with X-rays, which hardly see H and put it too near the atom that it is bonded to."], "notes_on_the_results": {"notes": ["DFT reaches this structure both by itself and after a learned potential has taken the relaxation's first steps. No distortion of lower symmetry was looked for, except any that an order of spins or orbitals brings, so the crystal may be unstable against one.", "Its volume ends 5% smaller than in the measured structure from which it began. The calculation leaves out thermal and zero-point expansion.", "The strongest bonds, judged by their lengths, form separate C₁₄H₁₉O₄Br groups, and the shortest contact between those is H–H at 2.22 Å. Between atoms other than H it is C–O at 3.23 Å.", "No moments survive from a start with parallel spins.", "The band gap is indirect, from the zone-boundary point k = (0.5, 0, −0.5) to the zone-boundary point k = (0, 0, 0.5). The least direct gap lies at the zone-boundary point k = (0, 0, 0.5). Here k is in the reciprocal axes of the conventional cell."]}, "run_times": {"relaxation_and_ground_state": ["The learned potential PET-MAD, first guess at the structure, which DFT may not use (76 atoms): 44 s on 4 vCPUs (AMD EPYC).", "r²SCAN+rVV10 single point, 2 runs (76 atoms, spin-polarised): 21 s (18 k-points) and 24 s (16 k-points) on 16 vCPUs (AMD EPYC).", "r²SCAN+rVV10 relaxation, 4 runs (76 atoms): from 24 s (12 k-points, 7 steps) to 46 s (18 k-points, 14 steps) on 16 vCPUs (AMD EPYC), summing to 2.2 min.", "r²SCAN+rVV10 single point with band energies, 3 runs (76 atoms, 16 k-points): from 14 s (bands at 15 k-points) to 46 s (bands at 70 k-points) on 16 vCPUs (AMD EPYC), summing to 1.7 min.", "Together these used 77 vCPU-minutes."]}}